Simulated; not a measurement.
{"formula": "As2O5", "space_group": "P4_12_12", "property": "surface energy and band edges", "of": {"face": "(1 0 0)", "termination": "2 O, with As at 0.21 Å beneath it as cut"}, "method": {"name": "r²SCAN on a slab, with HSE06 for the band edges that are marked so", "program": "dft", "known_error": "In our tests on ten faces, ionisation energies were on average 0.4 eV off in HSE06 and 0.8 in r²SCAN, and up to 1.1 and 1.7 too low (MgO), and seven faces' affinities 0.3 and 0.4 eV off on average, and up to 0.9 and 1.2; the surface energy is untested."}, "notes": ["The band edges are the crystal's own, and leave out the face's states in the gap.", "The cut parts a slightly buckled plane of atoms, and a face that ends in the whole plane can have very different values.", "The cut breaks 10.0 As–O (1.68 to 1.85 Å) bonds per nm², for the two new faces together.", "The slab is bare and stoichiometric. A learned potential (PET-OMat) chose its cut and starting positions, from which r²SCAN relaxed it, with its middle held. A reconstruction may have been missed.", "The remaining notes are on the crystal's structure and ground state.", "A measured crystal that otherwise matches it is reported with a distortion to a lower symmetry, which the calculated one lacks.", "The gap in r²SCAN is typically 20 to 30% too narrow, by our tests."], "caution": "Some of these results are doubtful; see the notes after them.", "structure": {"cell": {"a": 8.609, "c": 4.634}, "sites": [["As", "4a", 0.0978, 0.0978, 0], ["As", "4a", 0.7159, 0.7159, 0], ["O", "4a", 0.4444, 0.4444, 0], ["O", "8b", 0.0244, 0.7552, 0.6742], ["O", "8b", 0.1554, 0.264, 0.7692]], "relaxed_in": "r²SCAN", "starting_structure": "a measured one from the Crystallography Open Database", "slab": {"atoms": 84, "thickness_A": 25.8, "surface_cell": {"a": 4.63, "b": 8.61, "gamma": 90.0}}}, "values": {"surface_energy_J_per_m2": 0.81, "ionisation_energy_eV": 9.75, "electron_affinity_eV": 7.31, "ionisation_energy_hse06_eV": 10.79, "electron_affinity_hse06_eV": 7.1, "gap_at_face_eV": 2.03, "filled_surface_states_above_valence_top_eV": 0.41, "tensile_surface_stress_averaged_over_directions_N_per_m": 0.3, "outer_atoms_move_out_from_slab_middle_A": {"O": {"least": -0.25, "greatest": 0.41}}}, "ground_state": {"method": "r²SCAN", "program": "dft", "energy_above_hull_meV_per_atom": 0, "magnetic_order": "none"}, "notes_on_the_results": {"notes": ["Relaxing forms new As–O bonds of 1.75 Å in place of severed ones.", "It moves As atoms by up to 1.5 Å, so the values are of a face that has rearranged, and may no longer end as it was cut.", "Another cut of this face gives 0.73 J/m²."]}, "run_times": {"this_property": ["The learned potential PET-OMat, first guess at the structure, which DFT may not use (28 atoms): 11 s on 4 vCPUs (AMD EPYC).", "The learned potential PET-OMat, screening and relaxations of candidate slabs, 4 runs: from 2.7 min (at most 128 atoms, 1 face) to 12 min (at most 128 atoms, 9 faces) on 16 vCPUs (AMD EPYC), summing to 31 min.", "r²SCAN relaxation in a fixed cell, 10 runs (cell with vacuum): from 25 s (56 atoms, 8 k-points, 6 steps) to 6.5 min (140 atoms, 20 k-points, 8 steps) on 16 vCPUs (AMD EPYC), summing to 25 min.", "r²SCAN single point, 12 runs: from 23 s (56 atoms, 15 k-points, cell with vacuum) to 6.8 min (168 atoms, 30 k-points, cell with vacuum) on 16 vCPUs (AMD EPYC), summing to 27 min.", "r²SCAN single point, 3 runs: from 18 s (28 atoms, 45 k-points) to 51 s (56 atoms, 6 k-points, cell with vacuum) on 4 vCPUs (AMD EPYC), summing to 1.9 min.", "r²SCAN single point with band energies, 3 runs (cell with vacuum): from 1.7 min (84 atoms, 15 k-points, bands at 22 k-points) to 7.2 min (140 atoms, 42 k-points, bands at 14 k-points) on 16 vCPUs (AMD EPYC), summing to 11 min.", "r²SCAN single point with band energies (28 atoms, 45 k-points, bands at 1 k-point): 19 s on 4 vCPUs (AMD EPYC).", "HSE06 single point (28 atoms, 45 k-points): 35 s on 16 vCPUs (AMD EPYC).", "HSE06 single point, 4 runs (cell with vacuum): from 77 s (56 atoms, 6 k-points) to 13 min (112 atoms, 6 k-points) on 16 vCPUs (AMD EPYC), summing to 27 min.", "Together these used 33 vCPU-hours.", "These runs were for 4 cuts of its faces together."]}}